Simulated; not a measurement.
{"formula": "Ga4SnSe7", "space_group": "Pc", "property": "large polarons", "method": {"name": "r²SCAN+rVV10, by Fröhlich's model and Feynman's solution of it, from the band masses, the Born charges and the vibrations at Γ, with the response to a field in r²SCAN", "program": "dft", "known_error": "In our tests on six simple semiconductors and halides, the electrons' coupling lay within 20% of the value that follows from measurements in five (listed by Devreese, arXiv:cond-mat/0004497) and was half of it in CuCl (whose measured phonon we took from memory), and holes, edges of d or f bands and compounds of Pb, Bi or Po weren't tested."}, "notes": ["Spin–orbit coupling is left out. Where an edge is made of the levels of Sn or Se, other than s levels, it can change that carrier's mass severalfold, and the other values change with the mass.", "Masses are in electron masses, at the polar phonons' energy from each band edge, and α is the Fröhlich coupling. The model leaves out short-range forces, which can trap a carrier whatever its α.", "Here k is in the reciprocal vectors of the cell that is given.", "The remaining notes are on the crystal's structure and ground state.", "The gap in r²SCAN+rVV10 is typically 20 to 30% too narrow, by our tests."], "caution": "Some of these results are doubtful; see the notes after them.", "values": {"electron_frohlich_coupling": null, "electron_polaron_binding_meV": null, "electron_polaron_mass_m_e": null, "hole_frohlich_coupling": null, "hole_polaron_binding_meV": null, "hole_polaron_mass_m_e": null, "mean_longitudinal_polar_phonon_meV": null}, "structure": {"cell": {"a": 7.592, "b": 6.676, "c": 13.044, "beta": 106.78}, "sites": [["Ga", "2a", 0, 0.0614, 0], ["Ga", "2a", 0.2489, 0.4238, 0.5076], ["Ga", "2a", 0.3726, 0.2476, 0.2429], ["Ga", "2a", 0.5031, 0.073, 0.0028], ["Sn", "2a", 0.847, 0.3685, 0.1936], ["Se", "2a", 0.0909, 0.0583, 0.194], ["Se", "2a", 0.2115, 0.2444, 0.9232], ["Se", "2a", 0.3727, 0.413, 0.695], ["Se", "2a", 0.487, 0.2683, 0.4393], ["Se", "2a", 0.6096, 0.0537, 0.1965], ["Se", "2a", 0.7293, 0.2676, 0.9535], ["Se", "2a", 0.9539, 0.2745, 0.4344]], "relaxed_in": "r²SCAN+rVV10", "starting_structure": "a measured one from the Crystallography Open Database"}, "ground_state": {"method": "r²SCAN+rVV10", "program": "dft", "energy_above_hull_meV_per_atom": 0, "magnetic_order": "none"}, "notes_on_the_results": {"notes": ["A polar vibration is so soft that the coupling depends on small errors in the forces. The lowest polar one lies at 29 cm⁻¹, and its kinetic energy is 65% Se and 25% Ga. Adding (2.5 meV)² to the square of each vibration's energy changes the coupling by more than our limit of 8%.", "ε∞ is 6.81 and ε₀ is 14.8, and 1/ε∞ − 1/ε₀, as a mean over directions, is 0.0761. The longitudinal polar modes that screen most lie between 5 and 36 meV. One mean stands for them only roughly. Of all this, only ε∞ counts as a value.", "Electrons, at Γ: the conductivity mass is 0.28, and α uses ⟨√m⟩² = 0.33. Summed over the polar modes, α is 1.50, and with a mean phonon of 14 meV the length √(ħ/2mω) is 28.4 Å. The polaron is bound by 21.8 meV, and its mass is 0.39. With the band's anisotropy, the coupling is taken to add to the polaron's mass as α = 1.73 would in a round band. By direction and band, the masses run from about 0.18 to 1.4 or more, so one mass stands for them only roughly. None of these numbers for the electrons counts as a value, since they rest on that soft vibration.", "Holes, at the zone-boundary point k = (0.5, 0, 0): the conductivity mass is 1.5, and α uses ⟨√m⟩² = 1.8. Summed over the polar modes, α is 3.49, and with a mean phonon of 14 meV the length √(ħ/2mω) is 12.3 Å. The polaron is bound by 52.1 meV, and its mass is 4.2. With the band's anisotropy, the coupling is taken to add to the polaron's mass as α = 4.31 would in a round band. By direction and band, the masses run from about 0.97 to 8.8 or more, so one mass stands for them only roughly. Another valley at Γ, 0.08 eV further from the gap, is left out. None of these numbers for the holes counts as a value, since they rest on that soft vibration."]}, "run_times": {"this_property": ["r²SCAN+rVV10 finite-difference Γ-point phonons with their ground state (24 atoms, 24 k-points): 9.2 min on 16 vCPUs (AMD EPYC).", "r²SCAN DFPT permittivity and Born charges with their ground state (24 atoms, 24 k-points, further k-points of its own for the field's response): 4.6 min on 16 vCPUs (AMD EPYC).", "r²SCAN+rVV10 single point with band energies, 2 runs (24 atoms, 18 k-points, bands at 105 k-points): 58 to 60 s each on 16 vCPUs (AMD EPYC).", "r²SCAN+rVV10 single point with band energies, 3 runs (24 atoms, 18 k-points): from 16 s (bands at 17 k-points) to 43 s (bands at 27 k-points) on 16 vCPUs, summing to 84 s.", "Together these used 4.6 vCPU-hours."]}}